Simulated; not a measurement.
{"material": "Al₃Sc(111) on Ta-ended Ta₂N(10−11) (ε-Fe₂N structure)", "family": "metal films on ceramics with which they would react", "design": {"metal": "Al3Sc(111)", "substrate": "Ta2N(10-11):Ta"}, "interface": "Al₃Sc(111) on Ta-ended Ta₂N(10−11) (ε-Fe₂N structure)", "metal_structure": "L1₂", "model": "A clean film on a clean face, at 0 K. It is strained to a common cell with at least six of its atoms to a layer, and never to a smaller one or a multiple of that, even where the two lattices match, so it usually meets the face at many different sites. The work of adhesion is the work to part them, or twice the metal's surface energy if that is less. The contact angle follows from it by the Young–Dupré equation.", "method": "r²SCAN+rVV10 with PAW at 450 eV, in the DFT code. The learned potential PET-MAD searched for the face's reconstruction and the film's placing, and DFT relaxed the lowest that it found, with the ceramic's lower half held and the film's outer layers rigid. There is no dipole correction. Each material's crystal and surface energy, and an insulator's band edges, were calculated once beforehand, and aren't among this design's timed runs.", "check_against_measurements": {"summary": "This method failed its check. On 45 pairs that would react, changes in the work of adhesion were 1.3 J/m² from those of liquid drops, mostly read at second hand, where 0.45 was allowed and predicting none gives 0.94. Under half of the large changes had the right sign. The drops' works were divided by 0.78, for temperature. A real drop lies on the products of its reaction, while this film lies on the unreacted crystal. The angle was not scored, and the height and any barrier are unchecked.", "properties": {}}, "warnings": ["This face's ending names its highest atoms, or an ionic crystal's highest cation, which needn't make up its whole outer plane.", "The film is perfectly ordered, and none of its elements is let gather at a face. Its contact angle is only formal."], "caution": "Some of these results are doubtful; see the notes after them.", "work_of_adhesion_J_per_m2": 3.0, "work_to_part_J_per_m2": 3.81, "work_to_part_before_sides_relax_J_per_m2": 4.94, "work_to_part_by_PET_MAD_J_per_m2": 3.39, "given_back_as_sides_relax_J_per_m2": {"film": 0.9, "ceramic": 0.23}, "contact_angle_degrees": 0, "metal_surface_energy_J_per_m2": 1.5, "ceramic_surface_energy_mean_of_both_faces_J_per_m2": 3.28, "first_layer_above_highest_ceramic_atom_angstrom": 1.5, "first_layer_to_nearest_ceramic_atom": {"Al–Ta": {"least_angstrom": 2.55, "mean_angstrom": 2.71, "film_atoms": 15, "film_atoms_near_the_least": 14, "near_means_within_angstrom": 0.35}, "Al–N": {"least_angstrom": 2.03, "mean_angstrom": 3.66, "film_atoms": 15, "film_atoms_near_the_least": 1, "near_means_within_angstrom": 0.35}, "Sc–Ta": {"least_angstrom": 2.99, "mean_angstrom": 3.07, "film_atoms": 5, "film_atoms_near_the_least": 5, "near_means_within_angstrom": 0.35}, "Sc–N": {"least_angstrom": 2.32, "mean_angstrom": 3.27, "film_atoms": 5, "film_atoms_near_the_least": 2, "near_means_within_angstrom": 0.35}}, "in_the_top_angstrom_of_a_cell_of_the_bare_face": "3 Ta", "area_angstrom2": 141.8, "film_principal_strains": [0.0428, -0.0563], "angle_as_laid_between_film_shortest_in_plane_bond_and_face_shortest_repeat_degrees": 13.0, "k_mesh": [3, 2, 1], "crystals": ["Ta₂N is indexed in P-31m, with a = 5.279 Å, c = 4.921 Å, as DFT relaxed it. It started from the Materials Project's entry mp-1079438, which PET-MAD relaxed first.", "Al₃Sc is indexed in Pm-3m, with a = 4.079 Å, as DFT relaxed it. It started from the Materials Project's entry mp-2121, which PET-MAD relaxed first."], "structure_relaxed_by_PET_MAD": {"cell_angstrom": [[9.147, -4.913, 0.0], [10.572, 9.826, 0.0], [0.0, 0.0, 29.188]], "elements": ["Ta", "Ta", "Ta", "Ta", "Ta", "Ta", "Ta", "Ta", "Ta", "Ta", "Ta", "Ta", "N", "N", "N", "N", "Ta", "Ta", "Ta", "Ta", "N", "N", "N", "N", "Ta", "Ta", "Ta", "Ta", "N", "N", "N", "N", "Ta", "Ta", "Ta", "Ta", "Ta", "Ta", "Ta", "Ta", "Ta", "Ta", "Ta", "Ta", "Ta", "Ta", "Ta", "Ta", "N", "N", "N", "N", "Ta", "Ta", "Ta", "Ta", "N", "N", "N", "N", "Ta", "Ta", "Ta", "Ta", "N", "N", "N", "N", "Ta", "Ta", "Ta", "Ta", "Ta", "Ta", "Ta", "Ta", "Ta", "Ta", "Ta", "Ta", "Ta", "Ta", "Ta", "Ta", "N", "N", "N", "N", "Ta", "Ta", "Ta", "Ta", "N", "N", "N", "N", "Ta", "Ta", "Ta", "Ta", "N", "N", "N", "N", "Ta", "Ta", "Ta", "Ta", "Al", "Al", "Al", "Al", "Al", "Al", "Al", "Al", "Al", "Al", "Al", "Al", "Al", "Al", "Al", "Sc", "Sc", "Sc", "Sc", "Sc", "Al", "Al", "Al", "Al", "Al", "Al", "Al", "Al", "Al", "Al", "Al", "Al", "Al", "Al", "Al", "Sc", "Sc", "Sc", "Sc", "Sc", "Al", "Al", "Al", "Al", "Al", "Al", "Al", "Al", "Al", "Al", "Al", "Al", "Al", "Al", "Al", "Sc", "Sc", "Sc", "Sc", "Sc", "Al", "Al", "Al", "Al", "Al", "Al", "Al", "Al", "Al", "Al", "Al", "Al", "Al", "Al", "Al", "Sc", "Sc", "Sc", "Sc", "Sc"], "positions_angstrom": [[5.129, 3.214, 14.8], [12.094, 3.273, 14.61], [10.737, 8.093, 14.598], [6.998, -1.862, 14.685], [11.666, -2.188, 14.135], [9.491, 2.648, 14.184], [17.007, 2.892, 14.139], [4.295, -2.053, 14.146], [9.256, -3.918, 13.7], [7.262, 0.992, 13.755], [14.552, 1.164, 13.993], [12.573, 5.952, 13.658], [2.21, 0.858, 13.229], [9.39, 0.804, 13.303], [7.53, 5.808, 13.513], [14.677, 5.761, 13.446], [4.363, 0.767, 13.041], [11.529, 0.71, 13.125], [9.67, 5.604, 13.085], [16.758, 5.681, 13.026], [5.798, 2.33, 12.918], [12.971, 2.263, 12.935], [11.076, 7.192, 12.732], [7.692, -2.663, 12.817], [9.161, -1.116, 12.651], [7.223, 3.888, 12.687], [14.418, 3.811, 12.627], [12.531, 8.751, 12.428], [11.31, -1.218, 12.267], [9.341, 3.662, 12.258], [16.567, 3.703, 12.223], [4.105, -1.188, 12.181], [4.344, 3.602, 11.957], [11.489, 3.52, 11.92], [9.594, 8.475, 11.914], [6.258, -1.316, 11.938], [1.972, 1.766, 11.338], [9.153, 1.717, 11.377], [7.231, 6.624, 11.446], [14.486, 6.635, 11.394], [6.275, 1.546, 10.909], [13.49, 1.516, 10.957], [11.541, 6.404, 10.854], [8.199, -3.397, 10.886], [11.125, -0.346, 10.275], [9.167, 4.552, 10.273], [16.397, 4.543, 10.253], [3.91, -0.35, 10.217], [13.262, -0.46, 9.996], [11.331, 4.453, 9.996], [18.548, 4.453, 9.996], [6.046, -0.46, 9.996], [8.183, -0.565, 9.728], [6.252, 4.348, 9.728], [13.469, 4.348, 9.728], [11.538, 9.261, 9.728], [2.437, 0.958, 9.438], [9.654, 0.958, 9.438], [7.723, 5.871, 9.438], [14.94, 5.871, 9.438], [3.898, 2.492, 9.107], [11.115, 2.492, 9.107], [9.184, 7.405, 9.107], [5.829, -2.422, 9.107], [6.024, 2.412, 8.883], [13.24, 2.412, 8.883], [11.31, 7.325, 8.883], [7.955, -2.501, 8.883], [10.093, -2.638, 8.646], [8.162, 2.275, 8.646], [15.379, 2.275, 8.646], [13.448, 7.188, 8.646], [5.882, 0.456, 8.083], [13.099, 0.456, 8.083], [11.168, 5.369, 8.083], [18.385, 5.369, 8.083], [2.764, 0.173, 7.452], [9.98, 0.173, 7.452], [8.05, 5.086, 7.452], [15.266, 5.086, 7.452], [5.817, 3.26, 6.89], [13.033, 3.26, 6.89], [11.103, 8.173, 6.89], [7.748, -1.654, 6.89], [9.882, -1.759, 6.614], [7.951, 3.155, 6.614], [15.168, 3.155, 6.614], [13.237, 8.068, 6.614], [12.018, -1.769, 6.505], [10.087, 3.144, 6.505], [17.304, 3.144, 6.505], [4.801, -1.769, 6.505], [13.572, -0.297, 6.042], [11.641, 4.616, 6.042], [18.858, 4.616, 6.042], [6.356, -0.297, 6.042], [9.776, -3.684, 5.957], [7.845, 1.229, 5.957], [15.062, 1.229, 5.957], [13.131, 6.143, 5.957], [2.681, 1.328, 5.5], [9.898, 1.328, 5.5], [7.967, 6.242, 5.5], [15.183, 6.242, 5.5], [4.726, 1.009, 5.64], [11.942, 1.009, 5.64], [10.012, 5.922, 5.64], [17.228, 5.922, 5.64], [15.948, 2.628, 16.616], [19.293, -2.06, 16.708], [12.337, -2.67, 16.797], [27.245, 2.325, 17.124], [21.969, 2.62, 16.36], [14.619, 0.281, 16.635], [17.656, -4.64, 16.29], [22.284, 4.899, 15.03], [17.715, 5.102, 15.567], [20.306, 0.569, 16.024], [22.483, -2.329, 16.742], [16.524, -2.338, 16.223], [9.647, -1.876, 15.698], [24.69, 2.567, 16.706], [18.614, 2.693, 16.765], [17.291, 0.272, 15.672], [11.711, 0.26, 16.3], [14.592, -4.518, 16.242], [20.222, 5.25, 16.792], [23.79, 0.037, 15.599], [19.075, 1.046, 18.844], [13.304, 1.088, 18.92], [16.647, -3.802, 18.725], [21.544, 6.052, 19.047], [24.869, 1.105, 18.884], [17.812, -1.327, 18.875], [12.03, -1.243, 19.029], [25.954, 3.663, 18.982], [20.255, 3.54, 19.016], [14.512, 3.625, 18.858], [16.213, 1.019, 18.834], [19.549, -3.81, 18.9], [13.794, -3.859, 19.007], [18.744, 5.904, 19.156], [21.997, 1.094, 18.725], [20.758, -1.349, 18.958], [14.912, -1.437, 18.814], [9.208, -1.361, 18.928], [23.094, 3.586, 18.976], [17.356, 3.567, 19.06], [16.374, -0.551, 21.333], [10.6, -0.551, 21.333], [24.546, 4.362, 21.333], [18.773, 4.362, 21.333], [22.147, -0.551, 21.333], [17.573, 1.906, 21.333], [20.947, -3.008, 21.333], [15.174, -3.008, 21.333], [19.973, 6.819, 21.333], [23.347, 1.906, 21.333], [19.26, -0.551, 21.333], [13.487, -0.551, 21.333], [16.861, -5.464, 21.333], [21.66, 4.362, 21.333], [15.886, 4.362, 21.333], [14.687, 1.906, 21.333], [18.061, -3.008, 21.333], [12.287, -3.008, 21.333], [26.233, 1.906, 21.333], [20.46, 1.906, 21.333], [16.049, 2.724, 23.688], [19.423, -2.189, 23.688], [13.65, -2.189, 23.688], [27.595, 2.724, 23.688], [21.822, 2.724, 23.688], [14.849, 0.268, 23.688], [18.223, -4.645, 23.688], [23.022, 5.181, 23.688], [17.248, 5.181, 23.688], [20.622, 0.268, 23.688], [22.31, -2.189, 23.688], [16.536, -2.189, 23.688], [10.763, -2.189, 23.688], [24.709, 2.724, 23.688], [18.935, 2.724, 23.688], [17.736, 0.268, 23.688], [11.962, 0.268, 23.688], [15.337, -4.645, 23.688], [20.135, 5.181, 23.688], [23.509, 0.268, 23.688]]}, "structure_relaxed_by_DFT": {"cell_angstrom": [[9.147, -4.913, 0.0], [10.572, 9.826, 0.0], [0.0, 0.0, 29.188]], "elements": ["Ta", "Ta", "Ta", "Ta", "Ta", "Ta", "Ta", "Ta", "Ta", "Ta", "Ta", "Ta", "N", "N", "N", "N", "Ta", "Ta", "Ta", "Ta", "N", "N", "N", "N", "Ta", "Ta", "Ta", "Ta", "N", "N", "N", "N", "Ta", "Ta", "Ta", "Ta", "Ta", "Ta", "Ta", "Ta", "Ta", "Ta", "Ta", "Ta", "Ta", "Ta", "Ta", "Ta", "N", "N", "N", "N", "Ta", "Ta", "Ta", "Ta", "N", "N", "N", "N", "Ta", "Ta", "Ta", "Ta", "N", "N", "N", "N", "Ta", "Ta", "Ta", "Ta", "Ta", "Ta", "Ta", "Ta", "Ta", "Ta", "Ta", "Ta", "Ta", "Ta", "Ta", "Ta", "N", "N", "N", "N", "Ta", "Ta", "Ta", "Ta", "N", "N", "N", "N", "Ta", "Ta", "Ta", "Ta", "N", "N", "N", "N", "Ta", "Ta", "Ta", "Ta", "Al", "Al", "Al", "Al", "Al", "Al", "Al", "Al", "Al", "Al", "Al", "Al", "Al", "Al", "Al", "Sc", "Sc", "Sc", "Sc", "Sc", "Al", "Al", "Al", "Al", "Al", "Al", "Al", "Al", "Al", "Al", "Al", "Al", "Al", "Al", "Al", "Sc", "Sc", "Sc", "Sc", "Sc", "Al", "Al", "Al", "Al", "Al", "Al", "Al", "Al", "Al", "Al", "Al", "Al", "Al", "Al", "Al", "Sc", "Sc", "Sc", "Sc", "Sc", "Al", "Al", "Al", "Al", "Al", "Al", "Al", "Al", "Al", "Al", "Al", "Al", "Al", "Al", "Al", "Sc", "Sc", "Sc", "Sc", "Sc"], "positions_angstrom": [[5.169, 3.205, 14.762], [12.104, 3.292, 14.579], [10.722, 8.146, 14.567], [6.978, -1.756, 14.608], [11.682, -2.148, 14.102], [9.49, 2.69, 14.161], [16.984, 2.908, 14.155], [4.284, -2.064, 14.12], [9.258, -3.909, 13.665], [7.278, 1.0, 13.751], [14.517, 1.127, 13.921], [12.584, 5.956, 13.612], [2.196, 0.875, 13.218], [9.374, 0.827, 13.264], [7.483, 5.834, 13.452], [14.684, 5.762, 13.393], [4.369, 0.753, 13.03], [11.488, 0.741, 13.077], [9.646, 5.619, 13.075], [16.776, 5.684, 13.004], [5.806, 2.318, 12.894], [12.966, 2.264, 12.916], [11.074, 7.19, 12.743], [7.702, -2.654, 12.812], [9.169, -1.107, 12.555], [7.223, 3.882, 12.608], [14.436, 3.813, 12.539], [12.548, 8.744, 12.386], [11.308, -1.203, 12.223], [9.34, 3.69, 12.231], [16.575, 3.703, 12.214], [4.107, -1.195, 12.166], [4.338, 3.619, 11.941], [11.489, 3.551, 11.915], [9.596, 8.492, 11.901], [6.247, -1.309, 11.922], [1.997, 1.761, 11.335], [9.158, 1.736, 11.364], [7.25, 6.639, 11.425], [14.504, 6.639, 11.375], [6.28, 1.542, 10.898], [13.495, 1.523, 10.919], [11.538, 6.413, 10.853], [8.212, -3.403, 10.875], [11.124, -0.348, 10.238], [9.17, 4.553, 10.248], [16.4, 4.543, 10.234], [3.917, -0.358, 10.199], [13.262, -0.46, 9.996], [11.331, 4.453, 9.996], [18.548, 4.453, 9.996], [6.046, -0.46, 9.996], [8.183, -0.565, 9.728], [6.252, 4.348, 9.728], [13.469, 4.348, 9.728], [11.538, 9.261, 9.728], [2.437, 0.958, 9.438], [9.654, 0.958, 9.438], [7.723, 5.871, 9.438], [14.94, 5.871, 9.438], [3.898, 2.492, 9.107], [11.115, 2.492, 9.107], [9.184, 7.405, 9.107], [5.829, -2.422, 9.107], [6.024, 2.412, 8.883], [13.24, 2.412, 8.883], [11.31, 7.325, 8.883], [7.955, -2.501, 8.883], [10.093, -2.638, 8.646], [8.162, 2.275, 8.646], [15.379, 2.275, 8.646], [13.448, 7.188, 8.646], [5.882, 0.456, 8.083], [13.099, 0.456, 8.083], [11.168, 5.369, 8.083], [18.385, 5.369, 8.083], [2.764, 0.173, 7.452], [9.98, 0.173, 7.452], [8.05, 5.086, 7.452], [15.266, 5.086, 7.452], [5.817, 3.26, 6.89], [13.033, 3.26, 6.89], [11.103, 8.173, 6.89], [7.748, -1.654, 6.89], [9.882, -1.759, 6.614], [7.951, 3.155, 6.614], [15.168, 3.155, 6.614], [13.237, 8.068, 6.614], [12.018, -1.769, 6.505], [10.087, 3.144, 6.505], [17.304, 3.144, 6.505], [4.801, -1.769, 6.505], [13.572, -0.297, 6.042], [11.641, 4.616, 6.042], [18.858, 4.616, 6.042], [6.356, -0.297, 6.042], [9.776, -3.684, 5.957], [7.845, 1.229, 5.957], [15.062, 1.229, 5.957], [13.131, 6.143, 5.957], [2.681, 1.328, 5.5], [9.898, 1.328, 5.5], [7.967, 6.242, 5.5], [15.183, 6.242, 5.5], [4.726, 1.009, 5.64], [11.942, 1.009, 5.64], [10.012, 5.922, 5.64], [17.228, 5.922, 5.64], [15.932, 2.62, 16.623], [19.3, -2.09, 16.693], [12.298, -2.644, 16.761], [27.296, 2.437, 17.04], [21.975, 2.571, 16.288], [14.63, 0.267, 16.609], [17.714, -4.564, 16.346], [22.278, 4.904, 15.013], [17.633, 5.133, 15.606], [20.204, 0.582, 15.926], [22.478, -2.341, 16.713], [16.51, -2.313, 16.262], [9.655, -1.779, 15.607], [24.721, 2.536, 16.669], [18.578, 2.705, 16.73], [17.264, 0.282, 15.614], [11.749, 0.234, 16.269], [14.566, -4.508, 16.222], [20.191, 5.33, 16.733], [23.773, 0.002, 15.549], [19.067, 1.028, 18.773], [13.302, 1.08, 18.898], [16.637, -3.797, 18.731], [21.515, 6.024, 19.028], [24.841, 1.1, 18.883], [17.826, -1.347, 18.863], [12.038, -1.264, 19.001], [25.94, 3.646, 18.95], [20.227, 3.558, 18.955], [14.495, 3.617, 18.84], [16.198, 1.02, 18.826], [19.516, -3.81, 18.869], [13.753, -3.836, 18.967], [18.664, 5.935, 19.089], [21.961, 1.104, 18.717], [20.772, -1.366, 18.904], [14.91, -1.429, 18.775], [9.225, -1.384, 18.884], [23.084, 3.582, 18.895], [17.339, 3.575, 19.006], [16.347, -0.551, 21.287], [10.574, -0.551, 21.287], [24.52, 4.362, 21.287], [18.747, 4.362, 21.287], [22.121, -0.551, 21.287], [17.547, 1.906, 21.287], [20.921, -3.008, 21.287], [15.148, -3.008, 21.287], [19.946, 6.819, 21.287], [23.32, 1.906, 21.287], [19.234, -0.551, 21.287], [13.461, -0.551, 21.287], [16.835, -5.464, 21.287], [21.633, 4.362, 21.287], [15.86, 4.362, 21.287], [14.66, 1.906, 21.287], [18.034, -3.008, 21.287], [12.261, -3.008, 21.287], [26.207, 1.906, 21.287], [20.434, 1.906, 21.287], [16.022, 2.724, 23.643], [19.396, -2.189, 23.643], [13.623, -2.189, 23.643], [27.569, 2.724, 23.643], [21.796, 2.724, 23.643], [14.823, 0.268, 23.643], [18.197, -4.645, 23.643], [22.995, 5.181, 23.643], [17.222, 5.181, 23.643], [20.596, 0.268, 23.643], [22.283, -2.189, 23.643], [16.51, -2.189, 23.643], [10.737, -2.189, 23.643], [24.682, 2.724, 23.643], [18.909, 2.724, 23.643], [17.71, 0.268, 23.643], [11.936, 0.268, 23.643], [15.31, -4.645, 23.643], [20.109, 5.181, 23.643], [23.483, 0.268, 23.643]]}, "work_of_adhesion_is_capped": "The calculated work to part is larger than the metal's own work of cohesion, so the work of adhesion is the latter. The work to part is the interface's, and a margin of under about 0.1 J/m² doesn't settle which would break first.", "notes_on_the_results": {"warnings": ["The first layer has been pulled out of shape. For 2 of its 15 Al, the nearest atom of the film's other layers is 3.72 to 4.18 Å away, against 2.84 Å as it was laid. Parting the film just behind that layer wasn't calculated.", "In every placing that PET-MAD tried, some atom left its layer, so this interface is not abrupt.", "By PET-MAD's energies of known phases, these two would react, by 0.13 eV an atom. This is their contact before any new phase has grown."]}, "run_times": ["search of a film's placings with PET-MAD (188 atoms): 189 s on 16 vCPUs (Intel Xeon).", "r²SCAN+rVV10 relaxation of a slab, 6 runs (80 to 188 atoms): 64 to 1,550 s each on 16 vCPUs (AMD EPYC, Intel Xeon)."]}